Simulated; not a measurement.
{"formula": "MnFe5Al6", "space_group": "Cmmm", "property": "Bader charges", "method": {"name": "r²SCAN, with Bader's analysis of the density", "program": "our DFT code", "known_error": "In our tests on over 100 crystals, our DFT code's and VASP's mean charges of an element differed by 0.01 e in the median, and by about 0.3 e at most, in perchlorates, where our DFT code's match a calculation with all the electrons."}, "notes": ["A Bader charge is not an oxidation state: in a salt it's usually smaller, and in an alloy it also counts how the atoms share the space.", "Our own script averages the atoms' charges, and gives any maximum of the density on a bond between two like atoms of a non-metal or metalloid to those atoms.", "Electrons between the atoms, as in an electride, count as an atom's unless the density has a maximum there.", "The remaining notes are on the crystal's structure and ground state.", "A non-collinear magnetic order, of which none was calculated, may be lower.", "r²SCAN can give a metal moments that are too large, or that the real one lacks, and can choose the wrong order."], "caution": "The crystal's structure or ground state is in some doubt; see the notes after the results.", "structure": {"cell": {"a": 3.734, "b": 11.231, "c": 7.416}, "sites": [["Mn", "2a", 0, 0, 0], ["Fe", "2d", 0, 0, 0.5], ["Fe", "4i", 0, 0.3313, 0], ["Fe", "4j", 0, 0.3329, 0.5], ["Al", "4l", 0, 0.5, 0.2503], ["Al", "8n", 0, 0.1668, 0.2503]], "relaxed_in": "r²SCAN", "starting_structure": "a calculated one from the Alexandria database"}, "values": {"mean_charges_e": {"Mn": -0.48, "Fe": -0.91, "Al": 0.84}, "mean_basin_volumes_Å3": {"Mn": 14.8, "Fe": 16.0, "Al": 10.1}}, "ground_state": {"method": "r²SCAN", "program": "our DFT code", "energy_above_hull_meV_per_atom": 0, "magnetic_order": "ferrimagnetic"}, "notes_on_the_results": {"notes": ["The remaining notes are on the crystal's structure and ground state.", "The crystal's relaxation moved far from the starting structure."]}, "run_times": {"this_property": ["Our DFT code, r²SCAN single point with Bader charges (12 atoms, 600 k-points, spin-polarised): 42 s on 16 vCPUs (AMD EPYC)."]}}